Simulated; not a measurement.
{"formula": "YNbO4", "space_group": "C2/c", "property": "point defect", "of": {"defect": "Zr on Y's site"}, "method": {"name": "r²SCAN supercell at one k-point, searched from several starting structures in PBEsol, corrected for its size, and set against HSE06's band edges", "program": "VASP 6.6.1, with our DFT code for the band edges and the permittivity, and pydefect 0.10.1 for the correction", "known_error": "Twenty donors' levels were 0.15 eV from measured ones on average, but the seven deeper than 0.1 eV were 0.4 off and the worst 1.4; formation energies were 0.5 eV off for Schottky and Frenkel pairs, nearly all in halides, and a like calculation of neutral oxygen vacancies was 0.8 eV off."}, "notes": ["Charges from +1 to −3 were calculated, in a supercell of 60 atoms whose images lie 9.8 Å apart. There, at one mean-value k-point, away from Γ, VASP relaxed 17 defect structures with PBEsol, and then, with r²SCAN, the best at each charge that the defect held. A relaxation stops, often at its first step in the second functional, once it is predicted to gain under 4 meV more in the first or 8 meV in the second, and that gain is counted. One that runs out of steps may have up to 50 meV left. The size correction (after Kumagai and Oba) uses a static permittivity of 13 to 30 by axis.", "Where Zr has a partly filled d or f shell, its levels are less sure, since r²SCAN misplaces such a shell.", "Only the nearest neighbours are listed, so longer bonds may be left out. In such a compound of Nb, HSE06's gap may be too wide as well as too narrow, and the levels' depths err with it. The edges' error also passes into the formation energies of charged states, and of those with a shallow or localised carrier.", "The remaining notes are on the crystal's structure and ground state.", "In a wide-gap oxide of Ti, V, Nb, Ta, Mo or W, the gap in r²SCAN is typically 0 to 15% below the measured edge of absorption, by our tests."], "caution": "Some of these results are doubtful; see the notes after them.", "values": {"host_band_gap_eV": 5.24, "stable_charges": [1, 0], "further_charges_may_be_stable": true, "transition_levels": [{"charges": "+1/0", "above_valence_band_eV": 4.25, "below_conduction_band_eV": 0.99, "kind": "electron localised at the defect"}], "formation_energy_with_fermi_level_at_valence_band_top_eV": {"+1": -3.67, "0": 0.57}, "formation_energy_with_fermi_level_in_mid_gap_eV": -1.06, "growth_for_these_energies": {"favours_the_defect": "most", "chemical_potentials_from_elements_at_0_K_eV": {"Zr": -4.29, "Y": -5.47}, "in_equilibrium_with": ["solid NbO₂ from the Materials Project", "solid ZrO₂ from the Materials Project"]}, "unpaired_electrons": {"+1": 0, "0": 1}, "capture_of_a_carrier": {"charge_before": 0, "captures": "hole", "zero_phonon_line_eV": 4.24, "relaxation_energy_eV": 0.9, "mean_phonon_energy_meV": 78, "huang_rhys_factor": 11.5, "classical_barrier_to_nonradiative_capture_eV": 3.12, "emission_peak_if_radiative_eV": 3.35, "emission_width_at_300_K_eV": 0.65}}, "structure": {"cell": {"a": 7.084, "b": 10.985, "c": 5.093, "beta": 131.81}, "sites": [["Y", "4e", 0, 0.1285, 0.25], ["Nb", "4e", 0, 0.6081, 0.25], ["O", "8f", 0.1604, 0.2896, 0.6617], ["O", "8f", 0.2469, 0.4675, 0.2017]], "relaxed_in": "r²SCAN", "starting_structure": "a measured one from the Crystallography Open Database"}, "ground_state": {"method": "r²SCAN", "program": "our DFT code", "energy_above_hull_meV_per_atom": 0, "magnetic_order": "none"}, "notes_on_the_results": {"notes": ["Aligned by the mean electrostatic potential, HSE06's valence-band top lies 0.71 eV below r²SCAN's, and its conduction-band bottom 0.43 eV above r²SCAN's, whose gap is 4.10 eV with the supercell's settings. Unless it is said below, a deep level stays put while those edges move, so its depth changes by that edge's shift.", "At the level (+1/0) the electron is localised on a single Nb (one with 6 O neighbours). Its energy is taken from the orbital that it fills, in the distorted cell with that orbital empty, since r²SCAN would spread it out, and moves with the conduction-band bottom from r²SCAN to HSE06. It isn't known whether the defect can turn negative, since no starting structure put a second electron into the first one's distortion.", "At a charge of +1, it has 8 O at 2.17 to 2.32 Å, where Y had 8 O at 2.31 to 2.41 Å. At a charge of 0 the defect has the localised electron. 76% of its orbital is on one Nb. The Nb's 6 bonds to O, of 1.87 to 2.51 Å, lengthen by between 0.00 and 0.09 Å.", "At a charge of 0 the defect can capture a hole from the valence-band top, which frees 4.24 eV. The atoms then move, by 1.5 amu^½ Å in mass-weighted distance, and give 0.90 eV to phonons, so the emission peaks at 3.35 eV. Of that relaxation, 0.33 eV is the correction for the cell's size, mostly for the ions' polarisation beyond it. The motion and its forces are only those within the cell. By the forces that set off that motion, the phonons' mean energy is 78 meV, and so the Huang–Rhys factor is 11. That makes the band 0.62 eV wide at half its height in the cold, and 0.65 eV at 300 K. The two states' parabolas cross 3.1 eV up, which is the classical barrier to capture without light. Any error in HSE06's gap passes into these energies. Stiff modes rule the phonons' mean energy, so the Huang–Rhys factor is a lower bound. The hole is taken from its band's edge, though by this method it first traps itself in this crystal, by 0.35 eV, which would lower the zero-phonon line by as much. In our tests in GaN, this method's emission peaks were 0.15 to 0.9 eV too low.", "These further numbers aren't settled. A state at a charge of −1 isn't counted, since this method can't put a further, loosely held electron on the same footing as the trapped first one. If it is counted, then by r²SCAN's own states, at +1, 0 and −1, without the trapped one, (+1/−1) lies 0.53 eV below the conduction-band bottom. A carrier in a wide orbital is counted from its band edge there, and moves with it from r²SCAN to HSE06. The energy of so spread an electron depends on the cell. At its one k-point, the perfect crystal's lowest empty level lies 0.05 eV above the conduction-band bottom.", "By this method an electron also traps itself in the perfect crystal, by 0.65 eV, so no more than the rest of its depth binds it to the defect.", "O₂ is taken as no richer than at 1000 K and 1 bar, and all else is at 0 K. With the Fermi level less than 3.67 eV above the valence-band top its energy is below zero, so it would form until it had pushed the Fermi level back."]}, "run_times": {"this_property": ["Our DFT code, r²SCAN single point (12 atoms, 75 k-points): 4 s on 4 vCPUs (Intel Xeon).", "Our DFT code, HSE06 single point with band energies (12 atoms, 45 k-points, bands at 6 k-points): 35 s on 16 vCPUs (Intel Xeon).", "Our DFT code, r²SCAN single point with band energies (12 atoms, 128 k-points, bands at 4 k-points): 9 s on 4 vCPUs (Intel Xeon).", "Our DFT code, r²SCAN DFPT Γ-point phonons, permittivity and Born charges with their ground state (12 atoms, 75 k-points): 2.4 min on 16 vCPUs (Intel Xeon).", "pydefect, finite-size charge corrections, 25 runs: 1 to 3 s each on 4 vCPUs (AMD EPYC), summing to 52 s.", "Its runs, timed or not, include those on the perfect crystal, and any on an element, but not those behind its hull of competing phases."]}}